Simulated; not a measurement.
{"formula": "Ba4SnP4", "space_group": "P4_2/nmc", "property": "Bader charges", "method": {"name": "r²SCAN+rVV10, with Bader's analysis of the density", "program": "our DFT code", "known_error": "In our tests on over 100 crystals, our DFT code's and VASP's mean charges of an element differed by 0.01 e in the median, and by about 0.3 e at most, in perchlorates, where our DFT code's match a calculation with all the electrons."}, "notes": ["A Bader charge is not an oxidation state: in a salt it's usually smaller, and in an alloy it also counts how the atoms share the space.", "Our own script averages the atoms' charges, and gives any maximum of the density on a bond between two like atoms of a non-metal or metalloid to those atoms.", "The values leave out spin–orbit coupling."], "caution": "The crystal's structure or ground state is in some doubt; see the notes after the results.", "structure": {"origin_choice": 2, "cell": {"a": 9.259, "c": 6.888}, "sites": [["Ba", "8g", 0.25, 0.021, 0.5767], ["Sn", "2a", 0.75, 0.25, 0.75], ["P", "8g", 0.25, 0.5231, 0.0434]], "relaxed_in": "r²SCAN+rVV10", "starting_structure": "a calculated one from the Alexandria database"}, "values": {"mean_charges_e": {"Ba": 1.35, "Sn": 0.78, "P": -1.54}, "mean_basin_volumes_Å3": {"Ba": 29.6, "Sn": 19.6, "P": 39.3}}, "ground_state": {"method": "r²SCAN+rVV10", "program": "our DFT code", "energy_above_hull_meV_per_atom": 32, "magnetic_order": "none"}, "notes_on_the_results": {"notes": ["The remaining notes are on the crystal's structure and ground state.", "At its size, the gap in r²SCAN+rVV10 is typically 20 to 40% too narrow, by our tests, and can be under half the real one."]}, "run_times": {"this_property": ["Our DFT code, r²SCAN+rVV10 single point with Bader charges (18 atoms, 72 k-points): 40 s on 4 vCPUs (AMD EPYC)."]}}